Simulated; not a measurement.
{"formula": "SrHgCl6", "space_group": "P-1", "property": "band gap", "method": {"name": "HSE06, without phonons or spin–orbit coupling, but for the values that name the coupling", "program": "dft", "known_error": "In our tests on 150 semiconductors to which it gave 1 to 4 eV, HSE06 missed the measured gap by 0.3 eV on average, and was up to about 1 eV too narrow in ionic ones."}, "notes": ["HSE06's band edges were sought on its k-mesh, at points where the ground state's bands lie at or near their edges, and where its own levels pointed to a narrower gap. So a place that symmetry doesn't fix is usually taken from those bands, and is only rough.", "The change that spin–orbit coupling makes to the gap is from HSE06 made self-consistent with it.", "Coordinates of k are in the reciprocal axes of the conventional cell."], "caution": "The crystal's structure or ground state is in some doubt; see the notes after the results.", "values": {"band_gap_eV": 3.16, "gap_type": "indirect", "valence_top_at": "zone-boundary point k = (0, 0.5, 0.5)", "conduction_bottom_at": "near k = (−0.02, 0.04, 0.34)", "least_direct_gap_eV": 3.24, "least_direct_gap_at": "zone-boundary point k = (0, 0.5, 0.5)", "band_gap_with_spin_orbit_eV": 3.12, "least_direct_gap_with_spin_orbit_eV": 3.19}, "structure": {"cell": {"a": 4.214, "b": 6.032, "c": 9.403, "alpha": 70.83, "beta": 90.84, "gamma": 87.58}, "sites": [["Sr", "1a", 0, 0, 0], ["Hg", "1f", 0.5, 0, 0.5], ["Cl", "2i", 0.0507, 0.5562, 0.8817], ["Cl", "2i", 0.1472, 0.6925, 0.5803], ["Cl", "2i", 0.508, 0.9085, 0.2128]], "relaxed_in": "r²SCAN+rVV10", "starting_structure": "a calculated one from the Alexandria database"}, "ground_state": {"method": "r²SCAN+rVV10", "program": "dft", "energy_above_hull_meV_per_atom": 94, "band_gap_eV": 2.32, "band_gap_with_spin_orbit_eV": 2.28, "magnetic_order": "none"}, "notes_on_the_results": {"notes": ["The remaining notes are on the crystal's structure and ground state.", "Started from a learned potential's guess instead, DFT relaxes the crystal into another form, with space group P2/m and 29.27 Å³ per atom, which is 22 meV per atom lower, and which the energy above the hull doesn't count."]}, "run_times": {"this_property": ["HSE06 single point with band energies, 2 runs (8 atoms): 14 s (24 k-points, bands at 2 k-points) and 44 s (64 k-points, bands at 4 k-points) on 16 vCPUs (Intel Xeon).", "HSE06+SOC single point with band energies (8 atoms, 24 k-points, bands at 2 k-points): 2.0 min on 16 vCPUs (Intel Xeon).", "Together these used 47 vCPU-minutes."]}}